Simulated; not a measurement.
{"formula": "Rb2MgFeH6", "space_group": "P-3m1", "property": "spin–orbit splittings at the band edges", "method": {"name": "r²SCAN with spin–orbit coupling", "program": "dft", "known_error": "In our tests on 11 semiconductors with no atom heavier than tellurium, r²SCAN's split-off energies were typically 5% under the measured ones (in Carrier and Wei, arXiv:cond-mat/0403409), while its gaps are usually too narrow, and its spin splittings have had only one test against measurement (Sakano et al., arXiv:1205.3005)."}, "notes": ["The bands, and so the gap, were made self-consistent with spin–orbit coupling, with no atom moved.", "The crystal has an inversion, which with time reversal keeps every level twofold, so no band's spins are split.", "The remaining notes are on the crystal's structure and ground state.", "The gap in r²SCAN is typically 20 to 30% too narrow, by our tests."], "values": {"r²SCAN_gap_without_the_coupling_eV": 1.98, "r²SCAN_gap_with_the_coupling_eV": 1.95, "valence_top_at": "Γ", "conduction_bottom_at": "L", "valence_spin_splitting_meV": 0, "valence_spin_splitting_coefficient_α_eV_Å": 0, "conduction_spin_splitting_meV": 0, "conduction_spin_splitting_coefficient_α_eV_Å": 0}, "structure": {"cell": {"a": 6.008, "c": 4.766}, "sites": [["Rb", "2d", "1/3", "2/3", 0.2848], ["Mg", "1a", 0, 0, 0], ["Fe", "1b", 0, 0, 0.5], ["H", "6i", 0.1296, 0.8704, 0.694]], "relaxed_in": "r²SCAN", "starting_structure": "a guess, made by putting other elements into another crystal's structure, and relaxing or resizing it with learned potentials"}, "ground_state": {"method": "r²SCAN", "program": "dft", "energy_above_hull_meV_per_atom": 0, "magnetic_order": "none"}, "notes_on_the_results": {"notes": ["Without the coupling, neither edge is a threefold level that lies clear of the other bands, so no split-off energy is given."]}, "run_times": {"this_property": ["r²SCAN+SOC single point with band energies (10 atoms, 80 k-points, with a search for the band edges over many further k-points): 5 s on 16 vCPUs (Intel Xeon)."]}}